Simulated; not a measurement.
{"formula": "BaPdO3", "space_group": "C2/m", "property": "Bader charges", "method": {"name": "r²SCAN, with Bader's analysis of the density", "program": "our DFT code", "known_error": "In our tests on over 100 crystals, our DFT code's and VASP's mean charges of an element differed by 0.01 e in the median, and by about 0.3 e at most, in perchlorates, where our DFT code's match a calculation with all the electrons."}, "notes": ["Sites are numbered by element in the order of the structure's list, and are given only where an element's atoms differ by 0.05 e or more.", "A Bader charge is not an oxidation state: in a salt it's usually smaller, and in an alloy it also counts how the atoms share the space.", "Our own script averages the atoms' charges, and gives any maximum of the density on a bond between two like atoms of a non-metal or metalloid to those atoms."], "caution": "The crystal's structure or ground state is in some doubt; see the notes after the results.", "structure": {"cell": {"a": 10.007, "b": 5.732, "c": 15.333, "beta": 103.25}, "sites": [["Ba", "4i", 0.128, 0, 0.4272], ["Ba", "4i", 0.2857, 0, 0.7505], ["Ba", "4i", 0.3472, 0, 0.0785], ["Pd", "2a", 0, 0, 0], ["Pd", "2d", 0, 0.5, 0.5], ["Pd", "4i", 0.0286, 0, 0.1786], ["Pd", "4i", 0.4084, 0, 0.3215], ["O", "4i", 0.1397, 0, 0.9253], ["O", "4i", 0.198, 0, 0.2779], ["O", "4i", 0.4008, 0, 0.601], ["O", "8j", 0.0717, 0.2567, 0.7691], ["O", "8j", 0.0922, 0.2254, 0.0967], ["O", "8j", 0.1174, 0.2699, 0.5826]], "relaxed_in": "r²SCAN", "starting_structure": "a calculated one from the Alexandria database"}, "values": {"mean_charges_e": {"Ba": 1.63, "Pd": 1.41, "O": -1.01}, "charges_of_unlike_sites_e": {"Pd1": 1.37, "Pd2": 1.36, "Pd3": 1.43, "Pd4": 1.43, "O1": -0.99, "O2": -1.06, "O3": -0.98, "O4": -1.06, "O5": -0.97, "O6": -1.0}, "mean_basin_volumes_Å3": {"Ba": 22.6, "Pd": 11.0, "O": 12.6}}, "ground_state": {"method": "r²SCAN", "program": "our DFT code", "energy_above_hull_meV_per_atom": 26, "magnetic_order": "none"}, "notes_on_the_results": {"notes": ["The remaining notes are on the crystal's structure and ground state.", "The crystal lies 26 meV per atom above another structure of this formula, one built by analogy with a form of BaMnO₃, in space group P6_3cm.", "In our tests on compounds of Rh, Ir, Pd, Pt or Au with oxygen or a halogen, so narrow a gap in r²SCAN was typically 45 to 65% narrower than HSE06's, which may itself be too wide."]}, "run_times": {"this_property": ["Our DFT code, r²SCAN single point with Bader charges (30 atoms, 98 k-points): 49 s on 16 vCPUs (Intel Xeon)."]}}